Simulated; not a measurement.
{"formula": "C8H9CuN5O3S", "space_group": "P-1", "property": "band gap", "method": {"name": "HSE06, without phonons or spin–orbit coupling", "program": "dft", "known_error": "In our tests on nine magnetic oxides of copper, HSE06's gap was always wider than the measured one, by 1.4 eV on average."}, "notes": ["The least direct gap is taken within one spin.", "Coordinates of k are in the reciprocal axes of the conventional cell.", "The remaining notes are on the crystal's structure and ground state.", "r²SCAN+rVV10 can choose the wrong magnetic order, or give one to a crystal that really has none."], "caution": "The crystal's structure or ground state is in some doubt; see the notes after the results.", "values": {"band_gap_eV": 2.32, "gap_type": "between opposite spins", "valence_top_at": "zone-boundary point k = (0, 0.5, 0.5)", "conduction_bottom_at": "zone-boundary point k = (0, 0.5, 0.5)", "least_direct_gap_eV": 2.37, "least_direct_gap_at": "zone-boundary point k = (0, 0.5, 0.5)", "sizes_of_the_largest_moments_within_atomic_spheres_μB": {"Cu": 0.65}}, "structure": {"cell": {"a": 7.417, "b": 8.26, "c": 9.583, "alpha": 74.9, "beta": 88.97, "gamma": 73.07}, "sites": [["Cu", "2i", 0.0151, 0.1577, 0.0734], ["C", "2i", 0.1549, 0.1851, 0.7779], ["C", "2i", 0.1834, 0.513, 0.0966], ["C", "2i", 0.1962, 0.2845, 0.5189], ["C", "2i", 0.2384, 0.6844, 0.7179], ["C", "2i", 0.2542, 0.5159, 0.9554], ["C", "2i", 0.3857, 0.5553, 0.6835], ["C", "2i", 0.3991, 0.3793, 0.9275], ["C", "2i", 0.466, 0.4001, 0.7898], ["O", "2i", 0.1174, 1.0011, 0.2685], ["O", "2i", 0.3611, 0.1028, 0.2452], ["O", "2i", 0.3457, 0.8967, 0.4348], ["N", "2i", 0.0181, 0.3347, 0.7663], ["N", "2i", 0.0566, 0.6548, 0.1076], ["N", "2i", 0.1739, 0.6649, 0.8498], ["N", "2i", 0.2458, 0.1607, 0.6606], ["N", "2i", 0.2788, 0.0006, 0.3173], ["H", "2i", 0.0615, 0.2845, 0.4743], ["H", "2i", 0.1717, 0.8072, 0.6383], ["H", "2i", 0.1819, 0.4176, 0.525], ["H", "2i", 0.2336, 0.399, 0.1884], ["H", "2i", 0.3081, 0.2452, 0.4488], ["H", "2i", 0.3582, 0.052, 0.6724], ["H", "2i", 0.4343, 0.5799, 0.5751], ["H", "2i", 0.4582, 0.2609, 1.0136], ["H", "2i", 0.4184, 0.7027, 0.2339], ["S", "2i", 0.2281, 0.0177, 0.9394]], "relaxed_in": "r²SCAN+rVV10", "starting_structure": "a measured one from the Crystallography Open Database"}, "ground_state": {"method": "r²SCAN+rVV10", "program": "dft", "energy_above_hull_meV_per_atom": 383, "band_gap_eV": 1.18, "magnetic_order": "ferromagnetic", "kind_of_order_is_decided_in_this_method": false}, "notes_on_the_results": {"notes": ["The valence top is in the minority spin, and the conduction bottom in the other.", "The remaining notes are on the crystal's structure and ground state.", "Its volume ends 7% smaller than in the measured structure from which it began. The calculation leaves out thermal and zero-point expansion.", "The magnetic order is undecided, since the lowest states are too close to rank with confidence.", "The gap depends on the order: in r²SCAN+rVV10 and on the same k-points, another state, with opposed spins and no net moment, has a gap that is 0.08 eV wider."]}, "run_times": {"this_property": ["HSE06 single point with band energies (54 atoms, 18 k-points, bands at 7 k-points, spin-polarised): 55 s on 32 vCPUs (AMD EPYC)."]}}